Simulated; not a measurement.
{"material": "amorphous Si₈₉Al₁₁ oxynitride with 85% N", "nominal_atomic_percent": {"Al": 4.65, "N": 49.06, "O": 8.66, "Si": 37.63}, "how_its_cells_were_made": "The learned potential PET-MAD-S 1.6 cooled 6 melts of about 103 atoms (starting temperature 3700 to 4200 K) at 81 to 92 K/ps, with its pressure corrected to DFT's, to 45% of their starting temperature, and then to 300 K in a few ps. VASP, in r²SCAN+rVV10 without spin, then relaxed each glass's atoms and volume at 0 K. Springs kept the hot anions from pairing. So fast a quench leaves more disorder than a real glass has, and the composition may really crystallise or unmix.", "cell": "Number 4 of 6. One cell's values scatter about the glass's.", "atoms_in_the_cell": {"Al": 5, "N": 49, "O": 8, "Si": 37}, "structure": {"method": "A learned potential's quench, last relaxed in r²SCAN+rVV10 by our DFT code.", "cubic_cell_side_angstrom": 10.246, "positions_angstrom": {"Al": [[3.53, 3.32, 8.45], [8.07, 0.5, 1.42], [6.4, 5.87, 1.86], [3.41, 5.09, 0.5], [0.65, 10.04, 2.05]], "N": [[8.91, 0.93, 7.35], [0.88, 1.43, 1.14], [4.61, 5.81, 5.42], [1.77, 0.01, 3.41], [8.14, 2.01, 2.48], [6.28, 4.48, 3.17], [6.37, 10.17, 1.11], [2.9, 3.36, 10.15], [4.3, 8.66, 5.21], [4.52, 8.28, 0.4], [3.4, 1.54, 4.92], [2.73, 2.75, 2.56], [3.34, 0.62, 0.36], [8.74, 1.05, 10.09], [6.49, 8.04, 6.05], [7.4, 5.44, 5.56], [9.92, 4.15, 6.4], [7.04, 7.65, 1.98], [1.39, 1.99, 6.71], [2.89, 6.3, 9.45], [8.19, 5.73, 1.17], [3.79, 1.24, 7.76], [2.09, 9.61, 5.94], [1.16, 0.21, 8.85], [8.0, 4.3, 8.8], [9.69, 3.81, 0.93], [6.75, 3.41, 0.61], [8.16, 2.66, 5.09], [2.34, 5.54, 2.07], [0.57, 2.32, 4.2], [9.3, 4.37, 3.64], [8.29, 7.34, 7.53], [6.61, 9.82, 8.2], [4.1, 9.54, 2.76], [2.41, 6.79, 6.67], [2.16, 4.37, 4.85], [1.73, 8.62, 1.07], [6.02, 0.79, 5.87], [10.17, 6.71, 2.21], [0.85, 7.93, 8.21], [9.53, 8.03, 10.09], [5.17, 7.25, 7.93], [0.1, 2.77, 8.84], [6.67, 9.59, 3.76], [0.17, 5.59, 8.58], [6.55, 1.97, 8.39], [5.52, 1.79, 3.09], [3.18, 8.89, 8.45], [9.14, 9.35, 2.28]], "O": [[8.69, 7.76, 4.63], [2.22, 7.7, 3.63], [5.09, 4.08, 8.52], [2.65, 4.5, 7.38], [8.82, 0.08, 4.88], [4.99, 5.61, 0.93], [6.93, 7.83, 9.7], [5.38, 3.36, 5.44]], "Si": [[2.92, 0.22, 8.99], [8.19, 4.33, 0.26], [8.76, 7.53, 1.4], [9.6, 7.13, 8.59], [9.53, 5.1, 2.13], [5.57, 0.84, 7.62], [2.49, 2.1, 0.92], [0.79, 8.84, 9.69], [6.2, 8.49, 0.76], [4.87, 7.33, 6.22], [2.08, 1.6, 3.71], [8.11, 1.16, 5.85], [5.92, 4.79, 4.81], [1.79, 6.07, 8.21], [7.88, 7.08, 5.88], [0.27, 1.37, 7.89], [2.91, 9.14, 4.15], [9.19, 2.6, 3.64], [7.8, 0.81, 8.7], [5.62, 0.1, 2.61], [0.95, 3.26, 5.62], [2.39, 4.29, 3.14], [6.73, 8.07, 8.09], [2.1, 8.44, 7.12], [9.98, 2.25, 0.21], [4.02, 7.55, 9.18], [8.64, 4.31, 5.25], [8.33, 9.16, 3.81], [2.66, 0.92, 6.32], [6.61, 2.96, 2.33], [5.07, 1.95, 4.73], [1.57, 7.1, 2.26], [6.45, 3.48, 9.11], [9.62, 4.15, 8.14], [5.85, 9.35, 5.17], [3.04, 5.37, 5.95], [3.45, 9.34, 1.2]]}}, "density": {"method": "The volume that VASP's r²SCAN+rVV10 gave after the learned potential's quench.", "known_error": "It was 4% from the measured density (root mean square) in 45 oxide glasses and dense films.", "g_per_cm3": 3.07}, "thermal_conductivity": {"method": "Calculated by the harmonic theory of Allen and Feldman, in r²SCAN+rVV10 without spin, by our plane-wave PAW DFT code. That relaxed the cell's atoms again at its volume, to 0.003 eV/Å, and found its force constants by perturbation theory, at 500 eV and Γ. They were interpolated to 4×4×4 wavevectors, with the long-ranged forces of the Born charges. A mode's diffusivity sums its couplings to the others by the heat flux, and we gave that sum's delta function a Gaussian's standard deviation of 1.8 meV, which is four spacings of the lower half of the modes. The modes have Bose–Einstein statistics, and the structure is frozen at every temperature. Anharmonicity, the long free paths of sound waves, any electrons' heat and a film's interfaces are left out.", "known_error": "It usually reads low, and it failed its check on films. For about 55 bulk oxide glasses at room temperature, it gave a median 0.8 of the measured value, and 0.65 to 1.1 for eight in ten. About a quarter of those were measured as diffusivities, which we multiplied by our own heat capacities. For 19 oxide and nitride films the median was 0.8 too, but that range was 0.5 to 1.6, and it predicted the changes between one laboratory's films no better than assuming none. In–Zn and In–Ga–Zn oxides read 0.45 to 0.75, and no oxide of Hf or Zr could be checked. Other temperatures are nearly unchecked, and the cold values can be much lower still, as Si₃N₄'s was at 100 K.", "cautions": ["Some of these results are doubtful; see the notes after them."], "at_300_k_w_per_m_k": 1.44, "along_x_y_and_z_at_300_k_w_per_m_k": [1.34, 1.46, 1.52], "by_temperature_w_per_m_k": {"100 K": 0.511, "150 K": 0.839, "200 K": 1.1, "250 K": 1.29, "300 K": 1.44, "400 K": 1.64, "500 K": 1.76, "600 K": 1.83}, "notes_on_the_results": {"cautions": ["In this cell, halving or doubling the Gaussian changes the value at 100 K by 22%."]}}, "dielectric_response": {"method": "Perturbation theory in r²SCAN+rVV10 by our DFT code, on a shifted 2×2×2 mesh, with the ions' part from the harmonic modes at Γ. One soft mode can dominate that part in a cell.", "known_error": "These weren't themselves checked against measurements. In 356 oxide cells both constants were a median 2% above those of a method in VASP, whose static constant erred by about 25% against measured oxides. That one was 1.6 to 1.8 times too high for five of nine films with much La or Zr, and only 0.4 to 0.6 of the four highest measured constants, those of Nb₂O₅, SrTa₂O₆, LaLuO₃ and a bismuth borate.", "electronic_dielectric_constant": 4.02, "static_dielectric_constant": 9.54, "mean_born_charges_e": {"Al": 2.77, "N": -2.44, "O": -2.05, "Si": 3.29}}, "run_times": ["r²SCAN+rVV10 relaxation, perturbation theory with a field and Allen–Feldman sums in our DFT code (99 atoms): 404 s on 16 vCPUs (AMD EPYC)."]}